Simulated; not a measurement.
{"formula": "Cu4O3", "space_group": "I4_1/amd", "property": "relaxed structure and ground state", "method": {"name": "BEEF-vdW", "program": "VASP 6.6.1", "in_general": "The crystal is relaxed with density functional theory in VASP, a plane-wave PAW code, using BEEF-vdW, a nonlocal van der Waals functional that was trained on molecules, solids and surfaces, with spin. DFT starts from a learned potential's guess (PET-MAD or PET-OMat) where that lies near the starting structure, and from the starting structure too where the guess goes far. A few collinear magnetic orders are tried wherever a moment survives, and the relaxation keeps the starting symmetry unless such an order lowers it. All this is at 0 K, for perfectly ordered crystals, without zero-point energy, spin–orbit coupling or a Hubbard U. VASP gives the energies, forces and stresses, and our own optimiser moves the atoms and the cell, with the stress corrected for the finite cutoff.", "caveats": ["The ground state's runs didn't search the filling of the open d or f shell, so a state of lower energy, perhaps with a gap, may have been missed."]}, "structure": {"origin_choice": 2, "cell": {"a": 5.983, "c": 9.943}, "sites": [["Cu", "8c", 0, 0, 0], ["Cu", "8d", 0, 0, 0.5], ["O", "4a", 0, 0.75, 0.125], ["O", "8e", 0, 0.25, 0.1388]], "relaxed_in": "BEEF-vdW", "starting_structure": "a measured one from the Crystallography Open Database", "before_relaxation": {"space_group": "I4_1/amd", "origin_choice": 2, "cell": {"a": 5.837, "c": 9.932}, "sites": [["Cu", "8c", 0, 0, 0], ["Cu", "8d", 0, 0, 0.5], ["O", "4a", 0, 0.75, 0.125], ["O", "8e", 0, 0.25, 0.1327]]}}, "values": {"volume_Å3_per_atom": 12.71, "density_g_per_cm3": 5.64, "formation_energy_eV_per_atom": -0.513, "band_gap_eV": 0.09, "least_direct_gap_eV": 0.31, "magnetic_order": "antiferromagnetic", "net_spin_moment_μB_per_formula_unit": 0.0, "largest_atomic_spin_moment_μB": 0.44}, "measured": ["Measured at an unlisted temperature: a = 5.837 Å and c = 9.932 Å (O’Keeffe and Bovin, American Mineralogist 63, 180, 1978; COD 9000603). The relaxed volume is 5.2% larger. In the measured cell, the relaxed fractional coordinates put every atom within 0.07 Å of its measured place."], "notes_on_the_results": {"notes": ["Relaxed Cu₄O₃: space group I4_1/amd, 14 atoms in the primitive cell, 12.71 Å³ per atom, 5.64 g/cm³", "Neighbours: Cu1 has 4 O (2 at 1.94 and 2 at 2.03 Å) [CuO₄ square, angles 82 to 98°]. Cu2 has 2 O at 1.86 Å (180° apart). O1 has 4 Cu at 1.94 Å. O2 has 4 Cu (2 at 1.86 and 2 at 2.03 Å). The shortest Cu–Cu distance is 2.99 Å.", "Formation energy: −0.513 eV per atom, from fcc Cu (space group Fm-3m) and O₂ molecules.", "Magnetism: antiferromagnetic, with no net moment. Spins are opposed in half of the Cu1–Cu1 pairs at 2.99 Å and in 3/4 at 3.26 Å. The moments within atomic spheres, whose radii are about 0.4 of each atom's shortest bond and so grow with it, are Cu1 ±0.44; O2 ±0.14 and 0.00 μB.", "This is the lowest state found from nine collinear starts. On the structure relaxed from parallel spins, rougher runs with fewer k-points give the states these energies in meV per magnetic atom, by the share of Cu1–Cu1 pairs that are opposed: this order (half at 3.00 Å, 3/4 at 3.26 Å and half at 5.79 Å), −17.2; half at 3.00 Å, 1/4 at 3.26 Å and half at 5.79 Å, −10.8; all at 3.00 Å, half at 3.26 Å and all at 5.79 Å, −10.4; all at 3.00 Å, half at 3.26 Å and none at 5.79 Å, −9.7; parallel (0.3 μB on Cu), 0. With each relaxed and with the full k-points, this state lies 18.3 meV per magnetic atom below parallel spins. The list leaves out further states, from −3.9 up. The atoms that count as magnetic here are half of the Cu.", "This order strains the crystal by up to 0.4% and shifts atoms by up to 0.02 Å, which is averaged out in the structure above.", "Band gap (BEEF-vdW): 0.09 eV, indirect. The least direct gap is 0.31 eV. That is in the zone of the magnetic cell, which is twice as large as the crystal's primitive cell and folds its bands."]}, "run_times": {"this_calculation": ["VASP, BEEF-vdW single point, 8 runs (14 atoms): from 34 s (3×3×3 k-mesh, spin-polarised, light settings) to 3.7 min (256 k-points, spin-polarised) on 16 vCPUs, summing to 19 min.", "VASP, BEEF-vdW single point, 7 runs (28 atoms, spin-polarised): from 2.6 min to 11 min (both of those: 64 k-points, light settings) on 32 vCPUs, summing to 44 min.", "The learned potential PET-OMat, finite-difference Hessian to precondition DFT's relaxation, 3 runs: from 10 s (14 atoms) to 12 s (28 atoms) on 4 vCPUs (AMD EPYC), summing to 33 s.", "VASP, BEEF-vdW relaxation (14 atoms, 5×5×5 k-mesh, spin-polarised, 3 steps): 5.6 min on 16 vCPUs (AMD EPYC).", "VASP, BEEF-vdW relaxation, 2 runs (28 atoms, 60 k-points, spin-polarised, 4 steps): 15 to 17 min each on 32 vCPUs.", "VASP, BEEF-vdW single point with band energies (28 atoms, 128 k-points, bands at 92 k-points, spin-polarised): 13 min on 32 vCPUs (Intel Xeon).", "Together these used 55 vCPU-hours."]}}